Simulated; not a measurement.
{"formula": "Tl2MnTi2Se6", "space_group": "C2/m", "property": "refractive index and optical absorption", "method": {"name": "r²SCAN+rVV10 by independent particles, moved to HSE06's gap, without excitons, local fields, phonons or spin–orbit coupling", "program": "dft", "known_error": "We have no test on magnets, and in our tests on 54 other crystals with direct gaps over 1.2 eV, it missed the refractive index measured below the gap by 3% on average."}, "notes": ["HSE06 can hold up moments and open a false gap in a compound that is really a metal, as many with one d electron or a mixed valence are.", "The onsets share the error of HSE06's gap. In our tests on 44 magnetic insulators of 3d metals, HSE06 missed the measured gap, mostly an edge of absorption, by 0.7 eV on average, and was usually too wide.", "Coordinates of k are in the reciprocal axes of the conventional cell.", "The remaining notes are on the crystal's structure and ground state.", "r²SCAN+rVV10 can choose the wrong magnetic order, or give one to a crystal that really has none."], "caution": "Some of these results are doubtful; see the notes after them.", "structure": {"cell": {"a": 6.45, "b": 11.175, "c": 7.936, "beta": 105.26}, "sites": [["Tl", "4g", 0, 0.1632, 0], ["Mn", "2c", 0, 0, 0.5], ["Ti", "4h", 0, 0.3318, 0.5], ["Se", "4i", 0.2858, 0, 0.3091], ["Se", "8j", 0.2348, 0.1707, 0.6912]], "relaxed_in": "r²SCAN+rVV10", "starting_structure": "a calculated one from the Alexandria database"}, "values": {"refractive_index_at_long_wavelengths": 3.72, "electronic_permittivity": 13.8, "refractive_index_at_589_nm": 3.25, "refractive_index_at_589_nm_by_polarisation": {"at 40° from a": 3.15, "along b": 3.32, "at 25° from c": 3.29}, "birefringence_at_long_wavelengths": 0.307, "birefringence_at_589_nm": 0.176, "abbe_number": null, "onset_of_direct_absorption_at_1_per_μm_eV": 0.99, "onset_above_band_gap_eV": 0.28, "onset_of_direct_absorption_at_10_per_μm_eV": 1.17, "direct_absorption_at_589_nm_per_μm": 28, "efficiency_of_an_ideal_solar_cell_0.5_μm_thick_by_direct_absorption_percent": 19.2}, "ground_state": {"method": "r²SCAN+rVV10", "program": "dft", "energy_above_hull_meV_per_atom": 22, "magnetic_order": "ferromagnetic"}, "notes_on_the_results": {"notes": ["Every transition is moved up by 0.64 eV, which makes the least direct gap 0.99 eV, as in HSE06. The band gap in HSE06 is 0.71 eV, and without phonons nothing is absorbed between the two.", "The transition across r²SCAN+rVV10's least direct gap, at the zone-boundary point k = (0.5, 0.5, 0), is weak: its Kane energy 2|p|²/m is 0.51 eV, as a mean over polarisations. The first transition at that point whose mean Kane energy is 1 eV or more lies 1.85 eV higher.", "Some polarisation reaches 1 per μm at 0.99 eV, and at 1.14 eV all of them do, a spread of 0.15 eV. The first polarisation lies along b and the last along c, 90° apart.", "Up to 8 eV, the mean ε₂, smoothed by 0.1 eV, has peaks of 11 at 1.3 eV, 11 at 3.1 eV and 11 at 4.5 eV.", "Light of 589 nm lies above the direct gap, so the index there is the real part of a complex one, which we haven't tested and which can change fast with the wavelength. The mean index doesn't rise from 656 nm to 486, where it is 3.53 and 3.27, so it has no Abbe number.", "Sunlight (AM1.5G) offers 60.0 mA/cm² above the band gap of 0.71 eV, of which a film 500 nm thick on a mirror, with no reflection at its front, absorbs 48.4 by direct transitions. With only the radiative loss of a perfect absorber with that gap, a film's efficiency would be 19.2%. That is as uncertain as the absorption near the edge.", "The shift exceeds the gap that it corrects, so the strength of the absorption near the edge is uncertain. Where that absorption is strong, the index is uncertain too, even at long wavelengths. In a magnet one shift for all transitions is crude, and those within an ion's own shell, which colour many such crystals, are missing. If p, d or f levels of Tl form a band edge, spin–orbit coupling mixes them, which can brighten a weak or forbidden transition, though not one that parity forbids, and can shrink the spread between polarisations.", "The remaining notes are on the crystal's structure and ground state.", "Calculated moments can open a gap as narrow as this crystal's in one that is really a metal, as r²SCAN's do in TaSe₂, though a real gap may also be wider."]}, "run_times": {"this_property": ["HSE06 single point with band energies, 3 runs (11 atoms, 30 k-points, spin-polarised): from 42 s (bands at 9 k-points) to 69 s (bands at 8 k-points) on 16 vCPUs (Intel Xeon), summing to 2.9 min.", "PBEsol+U single point (11 atoms, 12 k-points, spin-polarised): 6 s on 4 vCPUs (Intel Xeon).", "HSE06 single point (11 atoms, 30 k-points, spin-polarised): 31 s on 16 vCPUs (Intel Xeon).", "r²SCAN+rVV10 single point with independent-particle optics (11 atoms, 192 k-points, 149 bands, k·p interpolation between the k-points, spin-polarised): 78 s on 16 vCPUs (Intel Xeon).", "r²SCAN+rVV10 single point with independent-particle optics (11 atoms, 192 k-points, 1 k-point for the optics, 30 empty bands, spin-polarised): 92 s on 16 vCPUs (Intel Xeon).", "Together these used 1.7 vCPU-hours."]}}